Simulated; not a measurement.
{"formula": "FeTi2O2(PO4)2", "space_group": "P2_1/c", "property": "refractive index and optical absorption", "method": {"name": "r²SCAN+U by independent particles, moved to HSE06's gap, without excitons, local fields, phonons or spin–orbit coupling", "program": "dft", "known_error": "We have no test on magnets, and in our tests on 54 other crystals with direct gaps over 1.2 eV, it missed the refractive index measured below the gap by 3% on average."}, "notes": ["In a magnet one shift for all transitions is crude, and those within an ion's own shell, which colour many such crystals, are missing.", "The onsets share the error of HSE06's gap. In our tests on 44 magnetic insulators of 3d metals, HSE06 missed the measured gap, mostly an edge of absorption, by 0.7 eV on average, and was usually too wide.", "The remaining notes are on the crystal's structure and ground state.", "In our tests on oxides, the gap in r²SCAN with a U missed measured ones by 0.5 eV on average, and was about as often too wide as too narrow.", "r²SCAN+U can choose the wrong magnetic order, or give one to a crystal that really has none."], "caution": "The crystal's structure or ground state is in some doubt; see the notes after the results.", "values": {"refractive_index_at_long_wavelengths": 1.95, "electronic_permittivity": 3.81, "refractive_index_at_589_nm": 2.02, "refractive_index_at_589_nm_by_polarisation": {"at 41° from a": 1.94, "along b": 1.97, "at 12° from c": 2.16}, "birefringence_at_long_wavelengths": 0.196, "birefringence_at_589_nm": 0.222, "abbe_number": null, "onset_of_direct_absorption_at_1_per_μm_eV": 2.72, "onset_above_band_gap_eV": 0.09, "onset_of_direct_absorption_at_10_per_μm_eV": 4.15, "direct_absorption_at_589_nm_per_μm": 0, "efficiency_of_an_ideal_solar_cell_0.5_μm_thick_by_direct_absorption_percent": 7.3}, "structure": {"cell": {"a": 7.379, "b": 7.393, "c": 7.354, "beta": 119.22}, "sites": [["Fe", "2a", 0, 0, 0], ["Ti", "4e", 0.2668, 0.2239, 0.7911], ["P", "4e", 0.2475, 0.623, 0.9981], ["O", "4e", 0.0583, 0.7495, 0.9068], ["O", "4e", 0.2277, 0.0036, 0.3226], ["O", "4e", 0.2348, 0.1629, 1.0031], ["O", "4e", 0.2562, 0.5106, 0.1769], ["O", "4e", 0.441, 0.7409, 0.0778]], "relaxed_in": "r²SCAN+U (U = 2.5 eV on Fe and 1.4 eV on Ti)", "starting_structure": "a calculated one from the Materials Project"}, "ground_state": {"method": "r²SCAN+U", "program": "dft", "energy_above_hull_meV_per_atom": 0, "magnetic_order": "ferromagnetic", "kind_of_order_is_decided_in_this_method": false}, "notes_on_the_results": {"notes": ["Every transition is moved up by 0.65 eV, which makes the least direct gap 2.67 eV, as in HSE06. The band gap in HSE06 is 2.63 eV, and without a phonon or the flip of a spin nothing is absorbed between the two.", "The transition across r²SCAN+U's least direct gap, at Γ, is forbidden or nearly so: its Kane energy 2|p|²/m is under 0.01 eV. The first transition at that point whose mean Kane energy is 1 eV or more lies 2.55 eV higher.", "Some polarisation reaches 1 per μm at 2.71 eV, and at 2.93 eV all of them do, a spread of 0.23 eV. The first polarisation lies at 53° from c and the last at 26° from c, 79° apart.", "Up to 10 eV, the mean ε₂, smoothed, has peaks of 0.45 at 2.9 eV, 1.4 at 4.3 eV, 4.8 at 5.5 eV and 2.6 at 8.5 eV.", "The mean index rises by 0.0776 from 656 to 486 nm, for an Abbe number of 13.2, which doesn't count, since the crystal absorbs at or near those wavelengths.", "Sunlight (AM1.5G) offers 4.7 mA/cm² above the band gap of 2.63 eV, of which a film 500 nm thick on a mirror, with no reflection at its front, absorbs 3.4. With only the radiative loss of a perfect absorber with that gap, a film's efficiency would be 7.3%.", "The remaining notes are on the crystal's structure and ground state.", "The magnetic order is undecided, since the lowest states are too close to rank with confidence."]}, "run_times": {"this_property": ["HSE06 single point with band energies (30 atoms, 3×3×3 k-mesh, bands at 2 k-points, spin-polarised): 1.7 min on 16 vCPUs (AMD EPYC).", "r²SCAN+U single point with independent-particle optics, 2 runs (30 atoms, 160 k-points, spin-polarised): 2.4 min (1 k-point for the optics, 71 empty bands) and 23 min (110 empty bands) on 16 vCPUs (AMD EPYC).", "Together these used 7.1 vCPU-hours."]}}